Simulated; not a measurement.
{"formula": "KLaS2", "space_group": "P6_3/mmc", "property": "band gap", "method": {"name": "HSE06, without phonons or spin–orbit coupling, but for the values that name the coupling", "program": "dft", "known_error": "In our tests on 150 semiconductors to which it gave 1 to 4 eV, HSE06 missed the measured gap by 0.3 eV on average, and was up to about 1 eV too narrow in ionic ones."}, "notes": ["HSE06's band edges were sought on its k-mesh, at points where the ground state's bands lie at or near their edges, and where its own levels pointed to a narrower gap. So a place that symmetry doesn't fix is usually taken from those bands, and is only rough.", "Coordinates of k are in the reciprocal axes of the conventional cell."], "values": {"band_gap_eV": 3.44, "gap_type": "indirect", "valence_top_at": "near k = (0.13, 0.12, 0)", "conduction_bottom_at": "M", "least_direct_gap_eV": 3.72, "least_direct_gap_at": "M", "band_gap_with_spin_orbit_eV": 3.44}, "measured": ["Measured on KLaS2 (R-3m): band gap 3.82 eV (doped, band edge in photoluminescence excitation).", "Measured on KLaS2 (R-3m): optical gap 3.82 eV (at room temperature, from the photoluminescence excitation spectrum, on a lightly Eu-doped single crystal)."], "structure": {"cell": {"a": 4.257, "c": 14.67}, "sites": [["K", "2c", "1/3", "2/3", 0.25], ["La", "2a", 0, 0, 0], ["S", "4f", "1/3", "2/3", 0.6055]], "relaxed_in": "r²SCAN+rVV10", "starting_structure": "a calculated one from the Alexandria database"}, "ground_state": {"method": "r²SCAN+rVV10", "program": "dft", "energy_above_hull_meV_per_atom": 10, "band_gap_eV": 2.9, "magnetic_order": "none"}, "notes_on_the_results": {"notes": ["Spin–orbit coupling doesn't change the gap in r²SCAN on this structure, and so is taken not to change HSE06's.", "The remaining notes are on the crystal's structure and ground state.", "The crystal lies 10 meV per atom above another structure of this formula, a measured one (COD 2105798) in space group R-3m."]}, "run_times": {"this_property": ["HSE06 single point with band energies (8 atoms, 54 k-points, bands at 3 k-points): 16 s on 16 vCPUs (Intel Xeon).", "r²SCAN single point, 2 runs (8 atoms): 8 s (54 k-points) and 9 s (243 k-points) on 4 vCPUs (Intel Xeon).", "r²SCAN single point with band energies, 3 runs (8 atoms, 54 k-points): from 10 s (bands at 15 k-points) to 20 s (bands at 48 k-points) on 4 vCPUs (Intel Xeon), summing to 40 s.", "r²SCAN+SOC single point with band energies (8 atoms, 54 k-points, with a search for the band edges over many further k-points): 12 s on 16 vCPUs (Intel Xeon).", "Together these used 11 vCPU-minutes.", "Of these, the runs added for a study of the band edges with spin–orbit coupling (methods run: r²SCAN, r²SCAN+SOC) used 7.0 vCPU-minutes.", "A calculation may also rest on runs that weren't added for it."]}}